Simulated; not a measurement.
{"formula": "FrEuSiS4", "space_group": "P2_12_12_1", "property": "orbital make-up of the electronic states", "method": {"name": "r²SCAN+rVV10, with Löwdin's projections of the states", "program": "our DFT code", "known_error": "In our tests on 61 crystals, our DFT code and VASP agreed within 0.05 eV on a centre and 1 point on a share nine times in ten, but another choice of orbitals often changes a share by 10 to 60% of itself, and typically moves a centre by 0.1 eV, or by 0.3 for an early metal's d and 0.7 for a metal's p."}, "notes": ["Our DFT code projects the states on free atoms' orbitals, made orthogonal by Löwdin's method, and our own script averages over energy, so counts and shares are approximate.", "A shell's centre is the mean energy of the middle 80% of its filled states, over all its element's atoms, and its marks are the means around their 10% and 90% points. Its count includes its share of the bonds, so a formally empty shell has one too.", "Energies are from the valence-band top, and states are counted down to −12 eV, or −17 for Eu 5d, Si 3p and S 3p. A shell may have gaps between its marks, so its centre is a mean and needn't be a level. Weight in a distant band can pull a mark far out, and the centre too.", "The shares of the highest filled and the lowest empty state are means over any states that are degenerate with them. Those within 0.3 eV can differ, since a flatter band nearby can outweigh that state.", "The rest of the states lies in shells that aren't named, such as most elements' outer s, or in no orbital, as between the atoms. Most metals' empty p shells aren't projected on, so their neighbours' counts and shares take in part of that weight.", "The d shell of Eu is wide enough to take in part of the neighbours' states, so its weight in the filled states can be too high.", "These states are calculated without spin–orbit coupling, which would split Eu 4f.", "The remaining notes are on the crystal's structure and ground state.", "Nearly all the compounds of Fr from which the hull is built are copies of like elements' compounds, so a missing competing phase is likelier than usual.", "r²SCAN puts Eu's filled 4f levels too high, which narrows the gap of a compound of divalent Eu or closes it, and its volume can be 5% too small. It also binds trivalent Eu too weakly, by about 0.6 eV for each Eu atom beyond its usual error, in our test against measurement.", "Beside the open 4f shell of trivalent Ce, Eu or Yb, the gap in r²SCAN+rVV10 usually opens at the 4f levels, and was 4 to 8 times too narrow in our tests on five oxides.", "r²SCAN+rVV10 can choose the wrong magnetic order, or give one to a crystal that really has none."], "caution": "The crystal's structure or ground state is in some doubt; see the notes after the results.", "values": {"filled_shells": {"Eu 5d": {"electrons_per_atom": 1.7, "centre_eV": null, "lower_mark_eV": null, "upper_mark_eV": -0.7}, "Eu 4f": {"electrons_per_atom": 6.4, "centre_eV": -0.94, "lower_mark_eV": -1.5, "upper_mark_eV": -0.4}, "Si 3p": {"electrons_per_atom": 2.2, "centre_eV": null, "lower_mark_eV": null, "upper_mark_eV": -2.9}, "S 3p": {"electrons_per_atom": 4.7, "centre_eV": -1.77, "lower_mark_eV": -4.4, "upper_mark_eV": -0.4}}, "shares_within_0.3_eV_of_the_valence_band_top_percent": {"S 3p": 70, "Eu 4f": 25, "Eu 5d": 2, "the rest": 3}, "shares_within_0.3_eV_of_the_conduction_band_bottom_percent": {"Eu 4f": 59, "S 3p": 38, "Eu 5d": 2, "the rest": 2}, "shares_of_the_highest_filled_state_percent": {"S 3p": 78, "Eu 4f": 17, "Eu 5d": 3, "the rest": 3}, "shares_of_the_lowest_empty_state_percent": {"Eu 4f": 70, "S 3p": 27, "Eu 5d": 2, "the rest": 1}, "other_spins_edge_below_the_valence_band_top_eV": 0.18, "other_spins_edge_above_the_conduction_band_bottom_eV": 3.66, "top_and_bottom_have_opposite_spins": false}, "structure": {"cell": {"a": 6.458, "b": 6.793, "c": 17.876}, "sites": [["Fr", "4a", 0.0022, 0.011, 0.4679], ["Eu", "4a", 0.2117, 0.0278, 0.7262], ["Si", "4a", 0.2158, 0.5208, 0.3343], ["S", "4a", 0.0438, 0.0177, 0.0946], ["S", "4a", 0.0668, 0.2506, 0.8552], ["S", "4a", 0.1134, 0.5716, 0.223], ["S", "4a", 0.1117, 0.7445, 0.8448]], "relaxed_in": "r²SCAN+rVV10", "starting_structure": "a guess, made by putting other elements into another crystal's structure, with its cell estimated from like compounds, by learned potentials and a fit to DFT's volumes"}, "ground_state": {"method": "r²SCAN+rVV10", "program": "our DFT code", "energy_above_hull_meV_per_atom": 0, "magnetic_order": "ferromagnetic", "kind_of_order_is_decided_in_this_method": false}, "notes_on_the_results": {"notes": ["Part of Eu 5d lies far down, among the s bands, which pull its lower mark down to −12.2 eV, and can pull its centre too, which comes out at −3.90 eV, so neither is given as a value.", "Part of Si 3p lies far down, among the s bands, which pull its lower mark down to −11.9 eV, and can pull its centre too, which comes out at −6.38 eV, so neither is given as a value.", "The remaining notes are on the crystal's structure and ground state.", "Its Eu has a moment of about 6 μB, which marks it as trivalent, or nearly so. The real trivalent ion has no moment in its ground state, since its orbital moment, which is left out here, cancels its spin. r²SCAN+rVV10 also puts its one empty majority-spin 4f level at or just above the Fermi level, which closes any real gap or makes it far too narrow.", "The magnetic order is undecided, since the lowest states are too close to rank with confidence."]}, "run_times": {"this_property": ["Our DFT code, r²SCAN+rVV10 single point with density of states (28 atoms, 75 k-points, 288-point k-mesh for the density of states, spin-polarised): 13 min on 16 vCPUs (Intel Xeon)."]}}